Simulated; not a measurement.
{"title": "HF breaking the Si–O back bond of (*O)₂SiCl₂, on α-quartz SiO₂(0001) with 9.7 geminal silanols per nm²", "sort": "cleavage of a back bond", "process": "chemical etching, by neutral molecules or atoms in a vacuum, with no ions, light or solvent", "equation": "(*O)₂SiCl₂ + HF(g) → (*O)SiCl₂F + *OH", "notation": "A star marks an atom that is bound to the rest of the solid, a dot a dangling bond, and (g) one molecule or atom in the gas.", "surface": "α-quartz SiO₂(0001) with 9.7 geminal silanols per nm². On the reacting Si atom, Cl and Cl took the place of OH and OH.", "molecules": ["HF, hydrogen fluoride"], "series": [{"series": "A molecule breaks one of a surface atom's bonds (the proton's relay: none; the surface: α-quartz SiO₂(0001) with 9.7 geminal silanols per nm²; the site: 1; the bond: to *O (a back bond); the atom's end groups: Cl₂; the atom's bonds to the solid: 2)", "what_changes": "the etchant", "here": "HF"}, {"series": "A molecule breaks one of a surface atom's bonds (the etchant: HF; the proton's relay: none; the surface: α-quartz SiO₂(0001) with 9.7 geminal silanols per nm²; the site: 1; the bond: to *O (a back bond); the atom's bonds to the solid: 2)", "what_changes": "the atom's end groups", "here": "Cl₂"}, {"series": "A molecule breaks one of a surface atom's bonds (the etchant: HF; the proton's relay: none; the surface: α-quartz SiO₂(0001) with 9.7 geminal silanols per nm²; the site: 1; the atom's end groups at first: Cl₂; the kind of bond: one to the solid; the earlier steps' gas: HCl)", "what_changes": "the number of earlier steps on that atom", "here": "0, (*O)₂SiCl₂, bond to *O (a back bond)"}], "method": {"slab": "The slab was cut from the bulk crystal, with five planes of Si. Its lowest layers are held at the bulk's places, and their cut bonds are capped with OH. Its top was annealed with the learned potential PET-MAD-S 1.6, and r²SCAN+rVV10 then chose among several forms. For this record DFT relaxed all but the 56 held atoms of the slab's 145 (Si₃₅H₂₆O₈₂Cl₂), in a periodic cell of 12.88 by 12.88 Å at 120° (1.44 nm²) that is 25 Å high. The cell's sides and the held atoms' places were set beforehand, with our DFT code, another plane-wave PAW code.", "dft": "Plane-wave PAW DFT in VASP 6.6.1, with a cutoff of 500 eV, the Γ point alone, Gaussian smearing of 0.01 eV and a dipole correction. Each gas is one molecule in a box, at the same cutoff. The PAW datasets are VASP's Cl_h, F_GW_new, H_GW, O_GW_new and Si, whose projectors are applied in real space on slabs. Structures were converged on r²SCAN+rVV10's own forces, to 0.03 eV/Å unless a doubt says otherwise, by our optimiser, in which a learned potential only chooses the next point. Each energy is then a single point from a fresh start, with its total moment held at a whole number. Where a closed shell on a slab had orbitals that polarise easily, or a narrow gap, a start with opposed moments was tried too, and a triplet if that won, if the gap was narrow or, in r²SCAN+rVV10, if one atom had filled and empty levels close together. A molecule with a small gap was tried at other total moments. Other methods began from r²SCAN+rVV10's moments, and on a slab kept an open shell's total. The lowest state is given, and that search can miss a lower one. The values in HSE06-D3(BJ), rev-vdW-DF2 and RPBE are such single points on r²SCAN+rVV10's structures, and not those methods' own minima or saddles. RPBE has no dispersion term, so can put a state that dispersion binds, as it does a large adsorbed molecule, far too high. Short launches in RPBE start each run, seed its spins, and print the charges of r²SCAN+rVV10's orbitals, which they then hold still. Their energies and forces, of which VASP can warn, aren't used. HSE06's exact exchange is on VASP's coarser grid (PRECFOCK = Fast), which by an estimate puts about 1% of such cases off by 0.02 to 0.05 eV, or over 10% of a small value.", "search": "Paths were searched with the potential PET-MAD (PET-MAD-S 1.6, learned from r²SCAN without spin), with D3(BJ) added. From 2 choices of reacting atoms it relaxed 154 poses with the bonds half made, tried to climb from 5 of them to saddles, and drove the bonds from 16 other starts, and found 11 paths, repeats included. 5 of the lowest paths were then tried in DFT. The record gives one that runs downhill from the gas if there is one, and otherwise the lowest, preferring those without side reactions. Each saddle has a negative curvature in DFT, and was followed down on both sides. A lower path, or another reaction altogether, may exist. Any barrier between the gas and the path's start wasn't searched for in DFT. Beside those counts, a second search from 22 new starts, with another learned potential, offered DFT two further paths. The lowest product was also sought by a second search, from new starts. Adsorbed forms were then sought again, by 268 relaxations on PET-MAD, this time also keeping those in which a proton passes to a base. DFT relaxed 1 of the new forms, which gave the adsorbed complex. That further search for adsorbed forms also began on O atoms within 5.8 Å of the reacting atom, as it did in only a few like steps.", "clusters": "A value “on a cluster” is the slab's in HSE06-D3(BJ), plus the named method's less HSE06-D3(BJ)'s on H5Cl2FO2Si2, which is cut from each structure around the reacting atoms, with H on its 4 cut bonds. A gas is its own cluster. Those runs are PySCF's, all-electron and scalar-relativistic (X2C), with density fitting and no counterpoise correction. The functionals are in x2c-TZVPPall with added diffuse functions, and the VV10 and rVV10 terms are evaluated on densities that were converged without them. CCSD(T) is on restricted Hartree–Fock orbitals in x2c-TZVPPall, with a frozen core, and without the empty natural orbitals that MP2 and HSE06 hardly fill. MP2 adds those orbitals and the step to x2c-QZVPPall with diffuse functions, without extrapolating. Whatever the cluster leaves out, such as most of a molecule's binding by dispersion, stays the hybrid's. As a test of the cut, the change from r²SCAN+rVV10 to HSE06-D3(BJ) in the barrier differs by 0.05 eV between cluster and slab, or 3% of that value. In six steps of deposition, ωB97M-V's values on a cluster lay a mean 0.07 eV (6%) from its values on the whole slab in our DFT code, mostly binding more, and 0.19 eV (25%) for one adsorption.", "zero_point_terms": "They are harmonic, from the vibrations of 8 atoms at and around the reacting bonds, with all the others held. DFT's are from central differences of 0.03 Å, which soften the turning of an X–H, so that a free H₂'s or HF's reads up to about 200i cm⁻¹. "}, "known_errors": ["Where 17 saddles from the same search were set against experiments, mostly for small molecules on silicon and metals, r²SCAN+rVV10's energy from the gas was off by 0.38 eV on average (70% of their mean size), and too low in 16. Against seven measured activation energies of eliminations from silanes, halodisilanes and germanes in the gas, r²SCAN+rVV10 with zero-point terms was off by 0.18 eV on average (8%), and missed our mark on the changes between like reactions (0.28 eV off, or about 100% of their mean size). On those molecules ωB97M-V (7%) and CCSD(T) (5%) met our marks. The highest step of one atom's removal didn't predict the measured activation energies of eight whole etches of Si and SiO₂, and missed our mark. Three of those, all by halogens or their atoms, had a stage for which no path to a stable product was found, and the other five were off by 0.8 eV on average (about 80%). These checks, and any counts of repeated searches, are from calculations in our DFT code, another code. The quickest 26 of 28 steps that were searched afresh in both codes had the same sort of outcome, though in one a search found only a part of the path. Their r²SCAN+rVV10 barriers and other energies differed by a mean 0.018 eV (under 2%), and by at most 0.05 eV but for two reaction energies (0.13 and 0.28 eV), whose searches probably found different products. The other 2 weren't compared.", "In a random 44 steps with a whole barrier, a harder search from another seed moved that by a mean 0.04 eV (3%), and lowered no highest saddle by over 0.05 eV, but in two it found only a barrier 0.3 or 0.5 eV (5 or 48%) higher. Of eight with a partial or stray path, it lowered one by 1.05 eV (75% of those barriers' mean). Of 11 with no barrier, it gave a saddle in one. ", "Energies are electronic ones, extrapolated to no smearing, with no zero-point, thermal or entropy terms and no spin–orbit coupling. They hold for this slab and coverage, and the slab's size wasn't varied for this case.", "A lower adsorbed form may still lie nearby. "], "reacting_bonds": {"mechanism_searched": "The reacting Si atom gains F, and the O atom from which it parts gains H.", "site_and_mechanism": "directly", "bonds_to_form": ["Si85–F146", "O78–H147"], "bonds_to_break": ["F146–H147", "Si85–O78"]}, "outcome": "One saddle was found on the path.", "values": [{"quantity": "barrier", "definition": "The energy of the saddle less that of the adsorbed complex. The path itself starts 0.34 eV above the latter, and no barrier between those two was calculated.", "eV": {"r²SCAN+rVV10": 1.59, "CCSD(T) on a cluster": 1.87, "HSE06-D3(BJ)": 1.75, "rev-vdW-DF2": 1.56, "RPBE": 1.78, "ωB97M-V on a cluster": 1.75}, "agreement": "The slab's 3 methods with dispersion span 0.19 eV, or 12% of r²SCAN+rVV10's value.", "zero_point_term_to_add_eV": {"r²SCAN+rVV10": -0.05}}, {"quantity": "saddle's energy from the gas", "definition": "The energy of the saddle less that of the reactants apart. It's negative where the saddle lies below the gas's level.", "eV": {"r²SCAN+rVV10": 1.02, "CCSD(T) on a cluster": 1.34, "HSE06-D3(BJ)": 1.21, "rev-vdW-DF2": 1.02, "RPBE": 1.5, "ωB97M-V on a cluster": 1.2}, "agreement": "The slab's 3 methods with dispersion agree on the sign, and span 0.19 eV, or 19% of r²SCAN+rVV10's value. RPBE, without dispersion, has the same sign as r²SCAN+rVV10.", "zero_point_term_to_add_eV": {"r²SCAN+rVV10": 0.03}}, {"quantity": "reverse barrier", "definition": "The energy of the saddle less that of the path's end.", "eV": {"r²SCAN+rVV10": 1.03, "CCSD(T) on a cluster": 1.18, "HSE06-D3(BJ)": 1.05, "rev-vdW-DF2": 0.93, "RPBE": 1.15, "ωB97M-V on a cluster": 1.09}, "agreement": "The slab's 3 methods with dispersion span 0.12 eV, or 12% of r²SCAN+rVV10's value.", "zero_point_term_to_add_eV": {"r²SCAN+rVV10": -0.06}}, {"quantity": "adsorption energy", "definition": "The energy of the adsorbed complex less that of the reactants apart. It's negative where the gas binds, before it reacts. Only places near the reacting sites were searched.", "eV": {"r²SCAN+rVV10": -0.57, "CCSD(T) on a cluster": -0.53, "HSE06-D3(BJ)": -0.54, "rev-vdW-DF2": -0.53, "RPBE": -0.29, "ωB97M-V on a cluster": -0.55}, "agreement": "The slab's 3 methods with dispersion agree on the sign, and span 0.04 eV, or 7% of r²SCAN+rVV10's value. RPBE, without dispersion, has the same sign as r²SCAN+rVV10.", "zero_point_term_to_add_eV": {"r²SCAN+rVV10": 0.09}}, {"quantity": "reaction energy", "definition": "The energy of the path's end less that of the reactants apart. It's negative where the step releases energy. The product is the minimum in which this path ends, and may not be the lowest.", "eV": {"r²SCAN+rVV10": -0.01, "CCSD(T) on a cluster": 0.15, "HSE06-D3(BJ)": 0.15, "rev-vdW-DF2": 0.09, "RPBE": 0.35, "ωB97M-V on a cluster": 0.11}, "agreement": "The slab's 3 methods with dispersion lie on both sides of zero, and span 0.16 eV.", "zero_point_term_to_add_eV": {"r²SCAN+rVV10": 0.1}}, {"quantity": "reaction energy to the lowest product found", "definition": "The same equation's energy, to the lowest product of a separate search over sites and conformers, which a learned potential proposed and DFT relaxed. No path to that product was calculated. This case's series take this value. Its route or site: directly. In it O77 is bonded to H147 and Si70; Si85 is bonded to O78, F146, Cl145 and Cl144; F146 is bonded to Si85; H147 is bonded to O77.", "eV": {"r²SCAN+rVV10": -0.58, "HSE06-D3(BJ)": -0.36, "rev-vdW-DF2": -0.41, "RPBE": -0.22}, "agreement": "The slab's 3 methods with dispersion agree on the sign, and span 0.22 eV, or 38% of r²SCAN+rVV10's value. RPBE, without dispersion, has the same sign as r²SCAN+rVV10."}], "rate_constants": {"about": "log₁₀ of rates in s⁻¹ over one saddle at one site, by harmonic transition-state theory. Each takes its method's energies, and r²SCAN+rVV10's quantum vibrations of the atoms that the zero-point terms cover, with those under 50 cm⁻¹ raised to that. The spread is that of the methods with dispersion. It isn't the whole error, since tunnelling, other paths, anharmonic motion and the other atoms' entropy are left out. None is given where a barrier is too low for the theory, or from a molecule that the method binds by under 3kT. They haven't been checked against measurements, and aren't rates of growth or etching.", "tables": [{"of": "From the gas over the saddle. It's for a free site and an ideal gas at 1 Torr, and holds while adsorbed molecules mostly desorb again. None is given where they would mostly fill the site.", "rates": [{"celsius": 25, "log10_per_second": {"r²SCAN+rVV10": -15.0, "CCSD(T) on a cluster": -20.4, "HSE06-D3(BJ)": -18.1, "rev-vdW-DF2": -15.0, "RPBE": -23.0, "ωB97M-V on a cluster": -18.0}, "spread_in_decades": 5.4}, {"celsius": 250, "log10_per_second": {"r²SCAN+rVV10": -7.6, "CCSD(T) on a cluster": -10.6, "HSE06-D3(BJ)": -9.4, "rev-vdW-DF2": -7.6, "RPBE": -12.1, "ωB97M-V on a cluster": -9.3}, "spread_in_decades": 3.0}, {"celsius": 600, "log10_per_second": {"r²SCAN+rVV10": -3.5, "CCSD(T) on a cluster": -5.4, "HSE06-D3(BJ)": -4.6, "rev-vdW-DF2": -3.6, "RPBE": -6.3, "ωB97M-V on a cluster": -4.6}, "spread_in_decades": 1.9}]}, {"of": "From the adsorbed complex over the saddle. The molecule can desorb instead, so this doesn't rank gases by how readily they react.", "rates": [{"celsius": 25, "log10_per_second": {"r²SCAN+rVV10": -13.5, "CCSD(T) on a cluster": -18.3, "HSE06-D3(BJ)": -16.2, "rev-vdW-DF2": -13.0, "RPBE": -16.8, "ωB97M-V on a cluster": -16.2}, "spread_in_decades": 5.3}, {"celsius": 250, "log10_per_second": {"r²SCAN+rVV10": -2.3, "CCSD(T) on a cluster": -5.1, "HSE06-D3(BJ)": -3.9, "rev-vdW-DF2": -2.0, "RPBE": -4.2, "ωB97M-V on a cluster": -3.9}, "spread_in_decades": 3.1}, {"celsius": 600, "log10_per_second": {"r²SCAN+rVV10": 3.6, "CCSD(T) on a cluster": 2.0, "HSE06-D3(BJ)": 2.7, "rev-vdW-DF2": 3.8, "RPBE": null, "ωB97M-V on a cluster": 2.7}, "spread_in_decades": 1.8}]}, {"of": "Backwards from the path's end over the saddle.", "rates": [{"celsius": 25, "log10_per_second": {"r²SCAN+rVV10": -4.1, "CCSD(T) on a cluster": -6.7, "HSE06-D3(BJ)": -4.5, "rev-vdW-DF2": -2.4, "RPBE": -6.1, "ωB97M-V on a cluster": -5.2}, "spread_in_decades": 4.3}, {"celsius": 250, "log10_per_second": {"r²SCAN+rVV10": 2.9, "CCSD(T) on a cluster": 1.4, "HSE06-D3(BJ)": 2.7, "rev-vdW-DF2": 3.9, "RPBE": 1.8, "ωB97M-V on a cluster": 2.3}, "spread_in_decades": 2.5}, {"celsius": 600, "log10_per_second": {"r²SCAN+rVV10": 6.6, "CCSD(T) on a cluster": 5.7, "HSE06-D3(BJ)": 6.5, "rev-vdW-DF2": 7.2, "RPBE": 5.9, "ωB97M-V on a cluster": 6.2}, "spread_in_decades": 1.5}]}]}, "states": {"about": "All of these are r²SCAN+rVV10's, unless a key names another method. An atom's number is its place in the cell, and a bonded neighbour is any atom within about 1.3 times the sum of the covalent radii, which at a saddle can be a mere contact. Energies count from the surface before the step, with any arriving gas far away. An imaginary wavenumber is from DFT's curvature along a direction that the optimiser's model gave, so its size is roughly a lower limit. Stiff vibrations are the harmonic ones above 1300 cm⁻¹, of the atoms around the reacting bonds alone. A slab's gap and edges are those of the whole thin slab at its k-points, surface states and underside included, so they aren't the material's own. Where a molecule has no bound empty level, its LUMO is a state of its box. The dipole is the whole cell's, and is positive where its positive end is on top. Bader's charges are from VASP's smooth valence density, in basins that critic2 found, and in tests lay up to 0.23 e from those of our DFT code (about 6% of Si's, and 10% of H's). ", "in_order": [{"state": "the surface before the step", "is": "a minimum", "lengths_Å": {"Si85–O78": 1.61}, "bonded_neighbours_Å": {"O78": "Si85 1.61, Si66 1.64", "Si85": "O77 1.60, O78 1.61, Cl145 2.03, Cl144 2.04"}, "bader_charges_e": {"O78": -1.63, "Si85": 3.1}, "gap_eV": {"r²SCAN+rVV10": 6.25, "HSE06-D3(BJ)": 7.43}, "band_edges_from_the_vacuum_eV": {"r²SCAN+rVV10": {"highest_filled": -8.15, "lowest_empty": -1.89}, "HSE06-D3(BJ)": {"highest_filled": -9.07, "lowest_empty": -1.65}}, "dipole_e_Å": -0.06, "angles_deg": {"Si85–O78–Si66": 139}}, {"state": "the arriving gas", "is": "a molecule of HF", "lengths_Å": {"F146–H147": 0.92}, "stiff_vibrations_per_cm": [4055], "bonded_neighbours_Å": {"F146": "H147 0.92", "H147": "F146 0.92"}, "bader_charges_e": {"F146": -0.77, "H147": 0.77}, "homo_lumo_gap_eV": {"r²SCAN+rVV10": 9.72, "HSE06-D3(BJ)": 10.73}}, {"state": "the adsorbed complex", "is": "a minimum off the path, the lowest that was found with the gas whole, which may lie at another site", "energy_eV": -0.57, "lengths_Å": {"F146–H147": 0.97, "H147–O134": 1.51, "F146–H130": 1.62}, "stiff_vibrations_per_cm": [3024], "bonded_neighbours_Å": {"H130": "O124 0.98", "O134": "H140 0.99, Si88 1.63", "F146": "H147 0.97", "H147": "F146 0.97"}, "bader_charges_e": {"H130": 0.71, "O134": -1.51, "F146": -0.81, "H147": 0.78, "sum over the atoms from the gas": -0.03}, "gap_eV": {"r²SCAN+rVV10": 6.21, "HSE06-D3(BJ)": 7.39}, "dipole_e_Å": -0.21}, {"state": "the path's start", "is": "a minimum", "energy_eV": -0.23, "lengths_Å": {"Si85–F146": 3.25, "O78–H147": 1.65, "F146–H147": 0.95, "Si85–O78": 1.63}}, {"state": "the saddle", "is": "a saddle", "energy_eV": 1.02, "lengths_Å": {"Si85–F146": 1.95, "O78–H147": 1.07, "F146–H147": 1.32, "Si85–O78": 1.76}, "angles_deg": {"H147–F146–Si85": 73, "O78–Si85–F146": 71, "F146–H147–O78": 129, "Si85–O78–H147": 87}, "imaginary_wavenumber_per_cm": 373, "stiff_vibrations_per_cm": [2345], "bonded_neighbours_Å": {"O78": "H147 1.07, Si66 1.68, Si85 1.76", "Si85": "O77 1.66, O78 1.76, F146 1.95, Cl145 2.02, Cl144 2.05", "F146": "Si85 1.95", "H147": "O78 1.07"}, "bader_charges_e": {"O78": -1.56, "Si85": 3.1, "F146": -0.81, "H147": 0.69, "sum over the atoms from the gas": -0.12}, "gap_eV": {"r²SCAN+rVV10": 6.1, "HSE06-D3(BJ)": 7.16}, "dipole_e_Å": -0.2}, {"state": "the path's end", "is": "a minimum", "energy_eV": -0.01, "lengths_Å": {"Si85–F146": 1.59, "O78–H147": 0.97, "F146–H147": 3.43, "Si85–O78": 3.0}, "stiff_vibrations_per_cm": [3730], "bonded_neighbours_Å": {"O78": "H147 0.97, Si66 1.62", "Si85": "F146 1.59, O77 1.62, Cl144 2.01, Cl145 2.04", "F146": "Si85 1.59", "H147": "O78 0.97"}, "bader_charges_e": {"O78": -1.47, "Si85": 3.1, "F146": -0.84, "H147": 0.66, "sum over the atoms from the gas": -0.18}, "gap_eV": {"r²SCAN+rVV10": 6.2, "HSE06-D3(BJ)": 7.24}, "dipole_e_Å": -0.17}]}, "structures": {"about": "Positions in Å of the reacting groups and the atoms that hold them, with the vacuum along +z. The minima and saddles are r²SCAN+rVV10's. The slab is periodic in its plane, so two bonded atoms may be printed a cell apart.", "the path's start": "Si66 4.16 1.01 12.52; O77 1.46 -0.98 13.02; O78 3.64 0.16 13.84; Si85 2.36 -0.73 14.32; Cl144 1.32 0.16 15.81; Cl145 3.11 -2.38 15.19; F146 4.57 0.73 16.19; H147 4.27 0.55 15.31", "the saddle": "Si66 4.15 1.02 12.39; O77 1.50 -0.95 13.21; O78 3.72 0.03 13.68; Si85 2.41 -0.73 14.57; Cl144 1.08 0.21 15.82; Cl145 2.87 -2.60 15.19; F146 3.78 -0.12 15.83; H147 4.21 0.17 14.62", "the path's end": "Si66 4.17 0.94 12.39; O77 1.27 -1.18 13.58; O78 3.95 -0.21 13.52; Si85 1.64 -1.20 15.15; Cl144 0.37 -1.95 16.53; Cl145 3.34 -2.25 15.55; F146 1.87 0.30 15.59; H147 3.83 -1.09 13.16"}, "run_times": ["search for the lowest product with the learned potential PET-MAD and D3(BJ) (147 atoms): 881 s on 16 vCPUs (AMD EPYC).", "search for the step's paths with the learned potential PET-MAD and D3(BJ) (147 atoms): 6,040 s on 16 vCPUs (AMD EPYC).", "starts for a second search with the learned potential PET-MAD and D3(BJ) (147 atoms): 535 s on 8 vCPUs (AMD EPYC).", "searches for saddles and their ends with a learned potential, and not DFT (147 atoms): 44 s on one shared H100.", "single points on a second search's paths with the learned potential PET-MAD and D3(BJ) (147 atoms): 202 s on 4 vCPUs (AMD EPYC).", "first guesses at the step's saddles with the learned potential PET-MAD and D3(BJ) (147 atoms): 484 s on 16 vCPUs (Intel Xeon).", "relaxations with a learned potential, and not DFT (147 atoms): 60 s on one shared H100.", "checks of the proposed structures with the learned potential PET-MAD and D3(BJ) (147 atoms): 20 s on 8 vCPUs (Intel Xeon).", "search for adsorbed complexes with the learned potential PET-MAD and D3(BJ), 2 runs (147 atoms): 601 to 997 s each on 16 vCPUs (AMD EPYC, Intel Xeon).", "single points of a molecule or a capped cluster in HSE06-D3(BJ), ωB97M-V, r²SCAN+rVV10, in a triple-zeta basis, in PySCF, 5 runs (2 to 12 atoms): 10 to 181 s each on 8 vCPUs (AMD EPYC, Intel Xeon).", "CCSD(T) of a molecule or a capped cluster in a triple-zeta basis, with MP2 in a quadruple-zeta one, in PySCF, 2 runs (2 to 10 atoms): 10 to 166 s each on 8 vCPUs (AMD EPYC, Intel Xeon).", "CCSD(T) of a molecule or a capped cluster in a triple-zeta basis, with MP2 in a quadruple-zeta one, in PySCF, 3 runs (12 atoms): 214 to 248 s each on 16 vCPUs (AMD EPYC)."]}